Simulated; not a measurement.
{"formula": "C16H12NiO12", "space_group": "P-1", "property": "electric field gradients and quadrupole couplings", "method": {"name": "r²SCAN+rVV10", "program": "our DFT code", "known_error": "In our tests on 74 crystals, none a known magnet or with a U, 83 quadrupole couplings lay typically 10% from the measured ones, but small ones can be far off, and in four salts with nearly degenerate d orbitals Fe's Mössbauer splittings were mostly 1.6 to 3 times too large."}, "notes": ["The gradients are for atoms at rest. Vzz is the tensor's principal value of largest size. A coupling is the size of eQVzz/h, for the isotope's tabulated quadrupole moment Q (Stone, IAEA, INDC(NDS)-0833, 2021). A site's number counts its element's sites in the structure's order.", "The gradient at Ni is less sure than the known error says. In our repeats of gradients over 0.3 × 10²¹ V/m² that passed our other checks, our DFT code's and VASP's sizes differed by over a quarter at 17 of 48 sites of Ni and 12 of 44 of Ir, against 4% of all others.", "The gradients are those of the magnetic state, whose order, uneven filling of the orbitals or slight distortion can give a site a gradient or an asymmetry that the structure's symmetry forbids. Where it makes a site's atoms differ, the largest is given. An NQR line leaves out the hyperfine field of that order, which would split it.", "Our tests had no ²H. Where water or a CH₃, NH₃ or NH₄ group turns, a measured coupling is an average, and can be far smaller.", "The remaining notes are on the crystal's structure and ground state.", "Without a U, the gap in r²SCAN+rVV10 of a compound with moments on an open d shell can be several times too narrow.", "r²SCAN+rVV10 can choose the wrong magnetic order, or give one to a crystal that really has none."], "caution": "Some of these results are doubtful; see the notes after them.", "values": {"sites": {"Ni": {"Vzz_1e21_V_per_m2": -1.12, "asymmetry": 0.92, "isotope": "61Ni", "quadrupole_coupling_size_MHz": 4.37, "highest_NQR_line_MHz": 2.48}, "H1": {"Vzz_1e21_V_per_m2": 2.89, "asymmetry": 0.14, "isotope": "2H", "quadrupole_coupling_size_MHz": 0.2, "highest_NQR_line_MHz": 0.157}, "H2": {"Vzz_1e21_V_per_m2": 3.64, "asymmetry": 0.11, "isotope": "2H", "quadrupole_coupling_size_MHz": 0.251, "highest_NQR_line_MHz": 0.195}, "H3": {"Vzz_1e21_V_per_m2": 3.75, "asymmetry": 0.09, "isotope": "2H", "quadrupole_coupling_size_MHz": 0.259, "highest_NQR_line_MHz": 0.2}, "H4": {"Vzz_1e21_V_per_m2": 2.81, "asymmetry": 0.06, "isotope": "2H", "quadrupole_coupling_size_MHz": 0.194, "highest_NQR_line_MHz": 0.148}, "H5": {"Vzz_1e21_V_per_m2": 3.33, "asymmetry": 0.12, "isotope": "2H", "quadrupole_coupling_size_MHz": 0.23, "highest_NQR_line_MHz": 0.179}, "H6": {"Vzz_1e21_V_per_m2": 2.69, "asymmetry": 0.05, "isotope": "2H", "quadrupole_coupling_size_MHz": 0.186, "highest_NQR_line_MHz": 0.142}, "C1": {"Vzz_1e21_V_per_m2": -3.67, "asymmetry": 0.46}, "C2": {"Vzz_1e21_V_per_m2": 2.43, "asymmetry": 0.06}, "C3": {"Vzz_1e21_V_per_m2": 1.68, "asymmetry": 0.91}, "C4": {"Vzz_1e21_V_per_m2": -3.65, "asymmetry": 0.56}, "C5": {"Vzz_1e21_V_per_m2": 3.6, "asymmetry": 0.3}, "C6": {"Vzz_1e21_V_per_m2": 3.46, "asymmetry": 0.21}, "C7": {"Vzz_1e21_V_per_m2": 3.15, "asymmetry": 0.26}, "C8": {"Vzz_1e21_V_per_m2": 2.74, "asymmetry": 0.18}, "O1": {"Vzz_1e21_V_per_m2": -13.7, "asymmetry": 0.16, "Vzz_axis": "at 88° to its shortest bond (to C)", "isotope": "17O", "quadrupole_coupling_size_MHz": 8.49, "highest_NQR_line_MHz": 2.53}, "O2": {"Vzz_1e21_V_per_m2": -12.9, "asymmetry": 0.48, "Vzz_axis": "at 88° to its shortest bond (to C)", "isotope": "17O", "quadrupole_coupling_size_MHz": 7.96, "highest_NQR_line_MHz": 2.29}, "O3": {"Vzz_1e21_V_per_m2": -11.6, "asymmetry": 0.85, "Vzz_axis": "at 81° to the line to its nearest atom, an H", "isotope": "17O", "quadrupole_coupling_size_MHz": 7.21, "highest_NQR_line_MHz": 1.95}, "O4": {"Vzz_1e21_V_per_m2": -12.9, "asymmetry": 0.79, "Vzz_axis": "at 83° to the line to its nearest atom, an H", "isotope": "17O", "quadrupole_coupling_size_MHz": 7.99, "highest_NQR_line_MHz": 2.19}, "O5": {"Vzz_1e21_V_per_m2": 15.6, "asymmetry": 0.16, "Vzz_axis": "at 27° to its shortest bond (to C)", "isotope": "17O", "quadrupole_coupling_size_MHz": 9.68, "highest_NQR_line_MHz": 2.89}, "O6": {"Vzz_1e21_V_per_m2": -10.5, "asymmetry": 0.96, "Vzz_axis": "at 85° to its shortest bond (to C)", "isotope": "17O", "quadrupole_coupling_size_MHz": 6.5, "highest_NQR_line_MHz": 1.73}}}, "structure": {"cell": {"a": 4.904, "b": 6.287, "c": 12.21, "alpha": 76.31, "beta": 85.35, "gamma": 85.59}, "sites": [["Ni", "1a", 0, 0, 0], ["H", "2i", 0.091, 0.6109, 0.0666], ["H", "2i", 0.1274, 0.0904, 0.1835], ["H", "2i", 0.2717, 0.6537, 0.9552], ["H", "2i", 0.3509, 0.3461, 0.2209], ["H", "2i", 0.4046, 0.0267, 0.1206], ["H", "2i", 0.4252, 0.1065, 0.6583], ["C", "2i", 0.0513, 0.7851, 0.614], ["C", "2i", 0.0982, 0.5236, 0.4538], ["C", "2i", 0.1279, 0.3952, 0.3734], ["C", "2i", 0.2625, 0.6991, 0.4428], ["C", "2i", 0.3125, 0.3239, 0.8261], ["C", "2i", 0.3235, 0.4432, 0.2836], ["C", "2i", 0.4498, 0.7542, 0.3513], ["C", "2i", 0.4797, 0.624, 0.2722], ["O", "2i", 0.0507, 0.9081, 0.6769], ["O", "2i", 0.1906, 0.482, 0.8587], ["O", "2i", 0.2332, 0.7079, 0.0236], ["O", "2i", 0.2256, 0.1077, 0.1095], ["O", "2i", 0.2388, 0.8223, 0.5223], ["O", "2i", 0.2712, 0.1222, 0.8661]], "relaxed_in": "r²SCAN+rVV10", "starting_structure": "a measured one from the Crystallography Open Database"}, "ground_state": {"method": "r²SCAN+rVV10", "program": "our DFT code", "energy_above_hull_meV_per_atom": 132, "magnetic_order": "ferromagnetic", "kind_of_order_is_decided_in_this_method": false}, "notes_on_the_results": {"notes": ["By Löwdin's projections, O1's p orbital along the axis of Vzz holds 1.79 electrons, and the two across it 1.47 each on average; O4's p orbital along the axis of Vzz holds 1.92 electrons, and the two across it 1.58 each on average; O5's p orbital along the axis of Vzz holds 1.27 electrons, and the two across it 1.70 each on average. These counts move charge from anions to cations, so they compare only between sites with like neighbours, and to about 0.03 electron. In our tests such counts followed large changes of a gradient, but not always those of about 10%.", "Where the asymmetry is near 1, Vzz's sign and axis say little.", "The remaining notes are on the crystal's structure and ground state.", "Its volume ends 7% smaller than in the measured structure from which it began. The calculation leaves out thermal and zero-point expansion.", "The magnetic order is undecided, since the lowest states are too close to rank with confidence."]}, "run_times": {"this_property": ["Our DFT code, r²SCAN+rVV10 single point with electric field gradients (41 atoms, 128 k-points, spin-polarised): 52 s on 16 vCPUs (AMD EPYC).", "Our DFT code, r²SCAN+rVV10 single point (41 atoms, 128 k-points, spin-polarised): 74 s on 16 vCPUs (AMD EPYC).", "Together these used 34 vCPU-minutes."]}}